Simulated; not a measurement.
{"formula": "DyRhIn", "space_group": "P-62m", "property": "optical response and colour of a metal", "method": {"name": "r²SCAN", "program": "our DFT code", "known_error": "In our tests on 21 metals, its reflectance near 633 nm missed the measured one by 4 percentage points in the median, but by 19 to 28 in copper, TiN and AuAl₂, and in an earlier test by 38 in VN."}, "notes": ["The spectrum is that of independent particles, without local fields or spin–orbit coupling. The free electrons' damping isn't calculated, but taken as 0.1 eV. The transitions between bands are smeared by 0.1 eV, and their lifetimes, which would smooth peaks and dips, are left out.", "A reflectance is a flat surface's at normal incidence, and the colour is that of its mirror reflection in daylight. They and ε are means over polarisations. The film is free-standing and has that mean ε, and the sunlight is AM1.5G. The sphere is far smaller than the wavelength, and a value for a range is a mean over photon energy. The dip is the lowest clear local minimum from 390 to 750 nm, and its place is only rough.", "The 4f electrons of Dy are held in the core, so every transition from or to them is missing.", "The lowest plasmon is taken as the first energy at which ε₁ rises through zero with an ε₂ under 2, or under 5 if that zero is sharp. The strongest peak of energy loss can lie far higher. Over 8 eV ε₁ often grazes zero, so the plasmon can be many eV wide, and another zero could have counted. Its energy hasn't been tested against measurement.", "The remaining notes are on the crystal's structure and ground state.", "A real form can lie above another if it is made at high pressure or temperature. DFT can also misrank two forms, as r²SCAN puts rutile above anatase, and hcp Co above bcc.", "Dy is calculated as trivalent, with its 4f electrons held in the core, so their moment and levels are left out. Its PAW file is pslibrary's, regenerated with an added f projector that was set by agreement with VASP."], "caution": "The crystal's structure or ground state is in some doubt; see the notes after the results.", "values": {"unscreened_plasma_energy_of_free_electrons_eV": 3.45, "least_unscreened_plasma_energy_over_polarisations_eV": 2.94, "polarisation_of_plasmon_and_onset": "along c", "lowest_plasmon_eV": 13.2, "interband_onset_eV": null, "reflectance_percent": {"450 nm": 53, "550 nm": 47, "633 nm": 46, "650 nm": 48}, "permittivity_at_633_nm": {"ε1": 0.49, "ε2": 13}, "dip_in_reflectance": {"wavelength_nm": 610, "reflectance_percent": 45}, "interband_ε2": {"0.5 eV": 102, "0.75 eV": 68, "1 eV": 34, "1.25 eV": 27, "1.5 eV": 18, "2 eV": 14, "3 eV": 15, "5 eV": 7.4}, "colour_CIELAB": {"L*": 74, "a*": 0, "b*": -6, "C*": 6}, "sunlight_absorbed_by_an_opaque_piece_percent": 40, "daylight_through_a_10_nm_film_percent": 28, "width_of_hyperbolic_range_eV": 0.0, "absorption_of_a_small_sphere_in_water_um2_per_um3": {"400 to 700 nm": 16, "700 to 1350 nm": 6.3}, "mean_interband_ε2_from_800_to_2500_nm": 46}, "structure": {"cell": {"a": 7.469, "c": 3.9}, "sites": [["Dy", "3f", 0.4068, 0, 0], ["Rh", "1a", 0, 0, 0], ["Rh", "2d", "1/3", "2/3", 0.5], ["In", "3g", 0.7437, 0, 0.5]], "relaxed_in": "r²SCAN", "starting_structure": "a measured one from the Crystallography Open Database"}, "ground_state": {"method": "r²SCAN", "program": "our DFT code", "energy_above_hull_meV_per_atom": 6, "magnetic_order_without_4f_moments": "none"}, "notes_on_the_results": {"notes": ["The free electrons' plasma energy is 3.45 eV (2.9 across c and 4.3 along c). The plasmon is given for light polarised along c, where the crystal conducts best. That polarisation's ε₁ first rises through zero at 1.93 eV, but with an ε₂ of 17 that is too damped to count as a plasmon. The lowest zero that is sharp, or has little loss, is the plasmon at 13.20 eV.", "Up to 8 eV, the mean ε₂ of the transitions between bands has a local peak of 19 at 2.5 eV. For light polarised along c, the ε₂ of the transitions between bands is already over 1 at 0.3 eV, the lowest energy that is looked at, so no onset is given. A clear window, in which it stays under 1 just above the plasmon, is looked for only where the plasmon lies under 5 eV.", "At 633 nm, depending on the polarisation, it reflects 44% across c and 51% along c, a contrast of 7 points.", "The absorption of a small sphere of it in water has no strong, clear peak between 0.5 and 5 eV, but rises to 68 μm² per μm³ by 5 eV. The sphere's plasmon needs ε₁ near −3.5 and a small ε₂.", "From 2.36 eV to 2.56 eV, ε₁ is negative for one polarisation and positive for another, and that is the widest of several such stretches. But to count as hyperbolic it has to be larger in size than ε₂ in both, and no such range is 0.05 eV wide. Within that stretch it comes nearest at 2.52 eV, where ε is 1.9 + 20i across c and −1.6 + 17i along c.", "The remaining notes are on the crystal's structure and ground state.", "The crystal lies 6 meV per atom above another structure of this formula, one built by analogy with a form of LuRhIn, in space group Pnma."]}, "run_times": {"this_property": ["Our DFT code, r²SCAN single point with independent-particle optics (9 atoms, 396 k-points, 84 empty bands): 27 min on 4 vCPUs (AMD EPYC)."]}}